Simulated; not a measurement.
{"formula": "NbMn3Rh4", "space_group": "P4/mmm", "property": "orbital make-up of the electronic states", "method": {"name": "r²SCAN, with Löwdin's projections of the states", "program": "our DFT code", "known_error": "In our tests on 61 crystals, our DFT code and VASP agreed within 0.05 eV on a centre and 1 point on a share nine times in ten, but another choice of orbitals often changes a share by 10 to 60% of itself, and typically moves a centre by 0.1 eV, or by 0.3 for an early metal's d and 0.7 for a metal's p."}, "notes": ["Our DFT code projects the states on free atoms' orbitals, made orthogonal by Löwdin's method, and our own script averages over energy, so counts and shares are approximate.", "A shell's centre is the mean energy of the middle 80% of its filled states, over all its element's atoms, and its marks are the means around their 10% and 90% points. Its count includes its share of the bonds, so a formally empty shell has one too.", "Energies are from the Fermi level, and states are counted down to −12 eV, or −17 for Nb 4d. A shell may have gaps between its marks, so its centre is a mean and needn't be a level. Weight in a distant band can pull a mark far out, and the centre too.", "Densities of states are of both spins, and are converged to about 5%, except beside narrow peaks and in dips. Those at the Fermi level are averaged over about 0.1 eV, so beside a steep edge they take in its tail.", "The rest of the states lies in shells that aren't named, such as most elements' outer s, or in no orbital, as between the atoms. Most metals' empty p shells aren't projected on, so their neighbours' counts and shares take in part of that weight.", "The remaining notes are on the crystal's structure and ground state.", "r²SCAN can give a metal moments that are too large, or that the real one lacks, and can choose the wrong order.", "r²SCAN's large moments on Mn made several metals' volumes over 5% too large in our tests."], "structure": {"cell": {"a": 4.348, "c": 6.177}, "sites": [["Nb", "1a", 0, 0, 0], ["Mn", "1b", 0, 0, 0.5], ["Mn", "1c", 0.5, 0.5, 0], ["Mn", "1d", 0.5, 0.5, 0.5], ["Rh", "4i", 0, 0.5, 0.2494]], "relaxed_in": "r²SCAN", "starting_structure": "a calculated one from the Alexandria database"}, "values": {"filled_shells": {"Nb 4d": {"electrons_per_atom": 4.0, "centre_eV": -3.44, "lower_mark_eV": -5.2, "upper_mark_eV": -0.9}, "Mn 3d": {"electrons_per_atom": 5.5, "centre_eV": -2.82, "lower_mark_eV": -4.7, "upper_mark_eV": -1.1}, "Rh 4d": {"electrons_per_atom": 8.4, "centre_eV": -2.92, "lower_mark_eV": -4.8, "upper_mark_eV": -1.2}}, "states_at_the_fermi_level_per_eV_per_atom": 0.25, "mean_states_per_eV_per_atom_in_ranges_from_the_fermi_level": {"−1.5 to 0 eV": 0.82, "−0.3 to 0 eV": 0.28, "0 to 0.3 eV": 0.21, "0 to 1.5 eV": 0.69}, "shares_at_the_fermi_level_percent": {"Rh 4d": 33, "Nb 4d": 21, "Mn 3d": 17, "the rest": 29}, "states_at_the_fermi_level_per_eV_per_atom_of_its_element": {"Nb 4d": 0.42, "Mn 3d": 0.11, "Rh 4d": 0.16}}, "ground_state": {"method": "r²SCAN", "program": "our DFT code", "energy_above_hull_meV_per_atom": 0, "magnetic_order": "ferromagnetic"}, "notes_on_the_results": {"notes": ["Within 1.5 eV of the Fermi level the density of states, per eV and atom and averaged over about 0.1 eV, is highest (1.61) at the lower end of that range. Within 1.5 eV of the Fermi level it is lowest (0.20) at +0.20 eV."]}, "run_times": {"this_property": ["Our DFT code, r²SCAN single point with density of states (8 atoms, 384 k-points, 2,475-point k-mesh for the density of states, spin-polarised): 26 s on 16 vCPUs (AMD EPYC)."]}}